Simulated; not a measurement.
{"formula": "Na2Er2B2TeO10", "space_group": "P2_1/c", "property": "relaxed structure and formation energy", "method": {"name": "r²SCAN", "program": "our DFT code", "known_error": "On compounds of trivalent lanthanides with 4f in the core in our tests, it missed measured volumes by 1.5% and five formation enthalpies by 0.1 eV per atom on average. Its competing phases and elements may have used any of our builds. Put on one zero, their energies agreed within 0.13 meV per atom in nine of ten, but about one magnetic run in fifty ended in another state."}, "notes": ["A learned potential took the relaxation's first steps, and DFT finished it. No distortion of lower symmetry was looked for, except any that an order of spins or orbitals brings, so the crystal may be unstable against one.", "The values with spin–orbit coupling rest on a further run, with no atom moved. All the others leave it out.", "The hull is built from a list of measured and predicted phases of these elements, in the same method. Most of those were relaxed by a learned potential and then loosely by DFT, which in a few left the potential's cell as it was.", "A label such as O1 counts that element's sites, in the structure's order.", "Our list of phases has no other structure of this formula, so none was compared.", "Er is calculated as trivalent, with its 4f electrons held in the core, so their moment and levels are left out. Its PAW file is pslibrary's, regenerated with an added f projector that was set by agreement with VASP.", "Holding 4f in the core leaves false steps in formation energy from one lanthanide to the next. In our tests against measurement, and relative to La₂O₃, the sesquioxides in plain r²SCAN are bound too weakly by 0.4 eV for each Pr, 0.25 for Nd and 0.1 for Sm, and too strongly by up to 0.1 for Tb to Er and 0.2 for Tm. Gd's and Lu's, with 4f in the valence, are 0.15 and 0.2 too weak on that scale. The steps are smaller in alloys. The energy above the hull mostly cancels these steps. A frozen 4f shell overstates the lanthanides' contraction. In our r²SCAN tests against measured cells, insulators' volumes were typically 2% too large with Pr or Nd and 1 to 2% too small with Dy to Tm, against 0.5% too large with Y, La or Lu.", "The gap in r²SCAN is usually too narrow, but the 4f levels that are left out, above all Pr's and Tb's, can really lie inside a wide gap, and make the real one narrower still.", "Its values with spin–orbit coupling are our DFT code's without it, plus the changes that VASP finds in r²SCAN, since our DFT code can't add it with our PAW files that hold 4f electrons in the core."], "structure": {"cell": {"a": 6.267, "b": 9.862, "c": 6.685, "beta": 103.7}, "sites": [["Na", "4e", 0.414, 0.1106, 0.8308], ["Er", "4e", 0.1263, 0.6667, 0.0225], ["B", "4e", 0.3372, 0.0998, 0.372], ["Te", "2a", 0, 0, 0], ["O", "4e", 0.006, 0.1508, 0.8219], ["O", "4e", 0.1609, 0.6167, 0.3628], ["O", "4e", 0.1975, 0.0609, 0.4905], ["O", "4e", 0.2915, 0.0615, 0.1622], ["O", "4e", 0.4794, 0.6726, 0.0542]], "relaxed_in": "r²SCAN", "before_relaxation": {"source": "a measured one from the Crystallography Open Database", "space_group": "P2_1/c", "cell": {"a": 6.296, "b": 9.906, "c": 6.709, "beta": 104.11}, "sites": [["Na", "4e", 0.4148, 0.1106, 0.8338], ["Er", "4e", 0.1269, 0.6665, 0.0239], ["B", "4e", 0.3357, 0.101, 0.3734], ["Te", "2a", 0, 0, 0], ["O", "4e", 0.0038, 0.1493, 0.8213], ["O", "4e", 0.1602, 0.6153, 0.3654], ["O", "4e", 0.1995, 0.0625, 0.4922], ["O", "4e", 0.2866, 0.0617, 0.1629], ["O", "4e", 0.4786, 0.671, 0.0546]]}}, "values": {"formation_energy_eV_per_atom": -2.673, "energy_above_hull_meV_per_atom": 0, "band_gap_eV": 3.92, "gap_is_direct": false, "least_direct_gap_eV": 3.95, "density_g_per_cm3": 5.71, "volume_Å3_per_atom": 11.81, "magnetic_order_without_4f_moments": "none", "formation_energy_with_spin_orbit_eV_per_atom": -2.666, "band_gap_with_spin_orbit_eV": 3.92, "least_direct_gap_with_spin_orbit_eV": 3.95, "dimensions_of_bonding": 3, "is_polar": false, "nearest_neighbours_Å": {"B–O": 1.35, "Te–O": 1.9, "Er–O": 2.17, "Na–O": 2.32}, "neighbours": {"Na": "8 O at 2.32 to 2.95 Å [2 more O at 3.43 to 3.45 Å]", "Er": "7 O at 2.17 to 2.42 Å", "B": "3 O (1 at 1.35, 1 at 1.37 and 1 at 1.42 Å)", "Te": "6 O (2 at 1.90, 2 at 1.91 and 2 at 1.99 Å) [TeO₆ octahedron, angles 85 to 95°]", "O1": "1 Te at 1.91 Å, 2 Er at 2.26 and 2.33 Å and 1 Na at 2.57 Å", "O2": "1 Te at 1.90 Å, 2 Er at 2.29 and 2.42 Å and 2 Na at 2.78 and 2.95 Å", "O3": "1 B at 1.37 Å, 2 Er at 2.26 and 2.31 Å and 1 Na at 2.41 Å", "O4": "1 B at 1.42 Å, 1 Te at 1.99 Å (B–O–Te 125°) and 2 Na at 2.50 and 2.56 Å", "O5": "1 B at 1.35 Å, 1 Er at 2.17 Å and 2 Na at 2.32 and 2.87 Å"}, "shortest_distances_of_other_pairs_Å": {"Na–B": 2.92, "Na–Na": 3.14, "Na–Te": 3.25, "Na–Er": 3.57, "Er–Er": 3.63}, "lowest_mixture_of_other_formulas": [{"formula": "ErBO3", "space_group": "C2/c", "share_of_atoms": 0.588, "formation_energy_eV_per_atom": -3.421, "structure_is_from": "the Materials Project"}, {"formula": "Na2TeO4", "space_group": "P4_122", "share_of_atoms": 0.412, "formation_energy_eV_per_atom": -1.558, "structure_is_by_analogy": true}], "energy_above_that_mixture_meV_per_atom": -19}, "measured": ["Measured at an unlisted temperature: a = 6.296 Å, b = 9.906 Å, c = 6.709 Å and β = 104.11° (Feng et al., Inorganic Chemistry, 2015; COD 4342405). The relaxed volume is 1.1% smaller. In the measured cell, the relaxed fractional coordinates put every atom within 0.04 Å of its measured place.", "Measured: volume 11.94 Å³/atom (293 K, diffraction)."], "notes_on_the_results": {"notes": ["Through its 8 O, Na shares faces with 1 Na and 1 Te, edges with 3 Er, 1 B and 1 Te, and corners with 2 Na, 4 Er and 3 B. Through its 7 O, Er shares edges with 3 Na, 3 Er and 1 Te, and corners with 4 Na, 3 B and 2 Te. Through its 3 O, B shares an edge with 1 Na, and corners with 3 Na, 3 Er and 1 Te. Through its 6 O, Te shares faces with 2 Na, edges with 2 Na and 2 Er, and corners with 4 Er and 2 B.", "The formation energy is relative to bcc Na, hcp Er (taken without spin, though weak 5d moments would lower that metal by about 20 meV per atom in r²SCAN with 4f frozen), α-rhombohedral B, trigonal Te and O₂ molecules.", "The relaxed crystal is itself among the listed phases, one from the Materials Project, and the Materials Project or the COD lists a sample in its space group.", "No moments survive from a start with parallel spins.", "The band gap is indirect, from the zone-boundary point k = (0, 0.5, 0.5) to Γ. The least direct gap lies at Γ. Here k is in the reciprocal axes of the conventional cell.", "In VASP's r²SCAN, the gap with spin–orbit coupling is 3.89 eV, against 3.89 eV without it."]}, "run_times": {"relaxation_and_ground_state": ["The learned potential PET-OMat, first guess at the structure, which DFT may not use (34 atoms): 12 s on 4 vCPUs (Intel Xeon).", "Our DFT code, r²SCAN single point, 2 runs (34 atoms): 38 s (24 k-points, spin-polarised) and 42 s (100 k-points) on 4 vCPUs (Intel Xeon 6975P-C).", "Our DFT code, r²SCAN relaxation (34 atoms, 24 k-points, 6 steps): 20 s on 4 vCPUs (AMD EPYC 9R45).", "Our DFT code, r²SCAN single point with band energies (34 atoms, 24 k-points, bands at 87 k-points): 27 s on 16 vCPUs (AMD EPYC).", "Our DFT code, r²SCAN single point with band energies (34 atoms, 24 k-points, bands at 20 k-points): 16 s on 4 vCPUs (Intel Xeon 6975P-C)."]}}